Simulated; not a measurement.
{"formula": "VRh6Pt", "space_group": "P4/mmm", "property": "orbital make-up of the electronic states", "method": {"name": "r²SCAN, with Löwdin's projections of the states", "program": "our DFT code", "known_error": "In our tests on 61 crystals, our DFT code and VASP agreed within 0.05 eV on a centre and 1 point on a share nine times in ten, but another choice of orbitals often changes a share by 10 to 60% of itself, and typically moves a centre by 0.1 eV, or by 0.3 for an early metal's d and 0.7 for a metal's p."}, "notes": ["Our DFT code projects the states on free atoms' orbitals, made orthogonal by Löwdin's method, and our own script averages over energy, so counts and shares are approximate.", "A shell's centre is the mean energy of the middle 80% of its filled states, over all its element's atoms, and its marks are the means around their 10% and 90% points. Its count includes its share of the bonds, so a formally empty shell has one too.", "Energies are from the Fermi level, and states are counted down to −12 eV, or −17 for V 3d. A shell may have gaps between its marks, so its centre is a mean and needn't be a level. Weight in a distant band can pull a mark far out, and the centre too.", "Densities of states are of both spins, and are converged to about 5%, except beside narrow peaks and in dips. Those at the Fermi level are averaged over about 0.1 eV, so beside a steep edge they take in its tail.", "The rest of the states lies in shells that aren't named, such as most elements' outer s, or in no orbital, as between the atoms. Most metals' empty p shells aren't projected on, so their neighbours' counts and shares take in part of that weight.", "These states are calculated without spin–orbit coupling, which would split Pt 5d."], "structure": {"cell": {"a": 5.4, "c": 3.783}, "sites": [["V", "1a", 0, 0, 0], ["Rh", "2f", 0, 0.5, 0], ["Rh", "4k", 0.2437, 0.2437, 0.5], ["Pt", "1c", 0.5, 0.5, 0]], "relaxed_in": "r²SCAN", "starting_structure": "a calculated one from the Alexandria database"}, "values": {"filled_shells": {"V 3d": {"electrons_per_atom": 3.7, "centre_eV": -2.29, "lower_mark_eV": -5.0, "upper_mark_eV": -0.4}, "Rh 4d": {"electrons_per_atom": 8.2, "centre_eV": -3.05, "lower_mark_eV": -5.5, "upper_mark_eV": -0.7}, "Pt 5d": {"electrons_per_atom": 8.8, "centre_eV": -3.84, "lower_mark_eV": -5.9, "upper_mark_eV": -0.9}}, "states_at_the_fermi_level_per_eV_per_atom": 1.05, "mean_states_per_eV_per_atom_in_ranges_from_the_fermi_level": {"−1.5 to 0 eV": 1.24, "−0.3 to 0 eV": 1.09, "0 to 0.3 eV": 1.09, "0 to 1.5 eV": 1.11}, "shares_at_the_fermi_level_percent": {"Rh 4d": 71, "Pt 5d": 14, "V 3d": 9, "the rest": 6}, "states_at_the_fermi_level_per_eV_per_atom_of_its_element": {"V 3d": 0.76, "Rh 4d": 0.99, "Pt 5d": 1.15}}, "ground_state": {"method": "r²SCAN", "program": "our DFT code", "energy_above_hull_meV_per_atom": 41, "magnetic_order": "none"}, "notes_on_the_results": {"notes": ["Within 1.5 eV of the Fermi level the density of states, per eV and atom and averaged over about 0.1 eV, is highest (1.67) at +1.30 eV. Within 1.5 eV of the Fermi level it is lowest (0.82) at +1.00 eV."]}, "run_times": {"this_property": ["Our DFT code, r²SCAN single point with density of states (8 atoms, 441 k-points, 2,448-point k-mesh for the density of states): 42 s on 4 vCPUs (AMD EPYC)."]}}